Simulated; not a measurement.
{"formula": "KH4F5", "space_group": "I4_1/a", "property": "elastic stiffness", "method": {"name": "r²SCAN, from the stresses under strains of about 1% with the atoms relaxed, at 0 K", "program": "dft", "known_error": "In our tests of r²SCAN on semiconductors and insulators without moments, the bulk modulus was typically 6% from the measured one (167 crystals), and the shear modulus 4%, mostly too high (57)."}, "notes": ["The constants are the independent ones, in Voigt's notation, with x along a and y in the plane of a and b.", "The first three moduli are a polycrystal's, as Hill's means of Reuss's and Voigt's bounds, and they give the sound speeds and the Debye temperature. The hydrostatic bulk modulus is a single crystal's, in the limit of zero pressure. The minimum conductivity is Cahill's estimate of what vibrations alone would carry in the same solid fully disordered, at high temperature, and isn't the crystal's.", "An elastically stable crystal can still have unstable vibrations.", "The remaining notes are on the crystal's structure and ground state.", "The gap of a halide in r²SCAN is typically 25 to 35% too narrow, by our tests."], "caution": "The crystal's structure or ground state is in some doubt; see the notes after the results.", "structure": {"origin_choice": 2, "cell": {"a": 6.216, "c": 12.79}, "sites": [["K", "4a", 0, 0.25, 0.125], ["H", "16f", 0.1218, 0.096, 0.6885], ["F", "4b", 0, 0.25, 0.625], ["F", "16f", 0.2045, 0.4927, 0.2714]], "relaxed_in": "r²SCAN", "starting_structure": "a calculated one from the Materials Project"}, "values": {"bulk_modulus_GPa": 14.4, "shear_modulus_GPa": 6.8, "young_modulus_GPa": 17.6, "poisson_ratio": 0.3, "elastically_stable": true, "elastic_constants_GPa": {"C11": 21.4, "C12": 12.1, "C13": 10.4, "C33": 21.0, "C44": 7.8, "C66": 9.2, "C16": 0.2}, "density_g_per_cm3": 1.86, "hydrostatic_bulk_modulus_GPa": 14.4, "bulk_modulus_bounds_GPa": [14.4, 14.4], "shear_modulus_bounds_GPa": [6.6, 7.0], "universal_anisotropy_index": 0.35, "bulk_over_shear_modulus": 2.12, "young_moduli_along_x_y_z_GPa": [13.3, 13.3, 14.5], "linear_compressibilities_along_x_y_z_per_TPa": [21.8, 21.8, 26.1], "longitudinal_sound_speed_km_per_s": 3.55, "transverse_sound_speed_km_per_s": 1.91, "mean_sound_speed_km_per_s": 2.13, "debye_temperature_K": 275, "minimum_lattice_thermal_conductivity_W_per_m_K": 0.77}, "measured": ["Measured: density 1.7 g/cm³ (scheelite type, single crystal, X-ray density, single-crystal X-ray diffraction)."], "ground_state": {"method": "r²SCAN", "program": "dft", "energy_above_hull_meV_per_atom": 0, "magnetic_order": "none"}, "notes_on_the_results": {"notes": ["The remaining notes are on the crystal's structure and ground state.", "The crystal's relaxation moved far from the starting structure."]}, "run_times": {"this_property": ["r²SCAN relaxation in a fixed cell for the elastic constants, 5 runs (20 atoms, 75 k-points): from 6 s (1 step) to 15 s (6 steps) on 16 vCPUs (AMD EPYC), summing to 52 s."]}}